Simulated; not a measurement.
{"formula": "Li4Ca3Si2N6", "space_group": "C2/m", "property": "lattice thermal conductivity", "of": {"temperature_K": 600}, "method": {"name": "the phonons' Boltzmann equation with three-phonon, four-phonon and isotope scattering, and wave-like tunnelling between branches, on forces from r²SCAN", "program": "The DFT code, phono3py 4.13 and FourPhonon 1.3, with our own scripts for the force constants", "known_error": "In our test of r²SCAN near 300 K on 7 crystals with such strongly damped phonons, it was typically a factor of 1.4 from the measured value, and mostly too low."}, "notes": ["The crystal is taken as perfectly ordered, and any mixing of its elements on one kind of site, as in a solid solution, would usually lower the conductivity, and greatly if their masses differ widely.", "The conductivity is a mean over directions, for the perfect lattice as it is at 0 K, whether or not that survives to this temperature.", "The force constants were fitted to the forces in 92 randomly displaced supercells, with Born charges found by perturbation theory with r²SCAN.", "The strongest bonds set the cubic forces' share, which says little of a loosely held atom.", "The carriers' medians are weighted by the heat that each mode carries, and that of the free path needn't be the product of the other two. These medians follow whichever modes still carry the heat, so more scattering can raise them.", "Branches are counted from the lowest at each wavevector.", "The phonons' mesh has 490 wavevectors, and a listed mode's share of the heat is that of all its equivalent wavevectors together. The modes nearest Γ also stand for the longer waves that the mesh misses, so their shares, and those of the lowest frequencies, depend on the mesh. The four-phonon rates are sampled at random, so the lifetime and share of a mode that is scattered mostly that way can be far off.", "Tunnelling between branches is in the conductivity, and is left out of the shares of the heat and of the medians.", "An element's sites are numbered in the order in which the structure lists them.", "Wavevectors q are in the reciprocal axes of the conventional cell. After ≡ comes the shortest equivalent one.", "The remaining notes are on the crystal's structure and ground state.", "The gap in r²SCAN is typically 20 to 30% too narrow, by our tests."], "caution": "Some of these results are doubtful; see the notes after them.", "values": {"conductivity_W_per_m_K": 2.5, "conductivity_by_axis_W_per_m_K": {"a": 2.6, "b": 2.3, "c": 2.5}, "principal_conductivities_W_per_m_K": [2.3, 2.3, 2.8], "isotopically_pure_conductivity_W_per_m_K": 2.5, "conductivity_in_100_nm_grains_W_per_m_K": 2.3, "conductivity_by_axis_within_one_100_nm_grain_W_per_m_K": {"a": 2.4, "b": 2.1, "c": 2.3}, "frequency_below_which_heat_is_carried_in_100_nm_grains_cm-1": {"50%": 138, "90%": 565}, "percent_of_heat_by_the_lowest_three_branches_in_100_nm_grains": 44, "lattice_thermal_diffusivity_mm2_per_s": 0.73, "isochoric_heat_capacity_MJ_per_m3_K": 3.36, "heat_carriers": {"median_free_path_nm": 3.1, "median_speed_km_per_s": 3.6, "median_lifetime_ps": 0.96, "percent_of_heat_capacity_that_carries_half_the_heat": 1.4}, "frequency_below_which_heat_is_carried_cm-1": {"50%": 120, "90%": 535}, "percent_of_heat_by_frequency_cm-1": {"0 to 100": 42, "100 to 200": 25, "200 to 300": 12, "300 to 400": 5, "400 to 500": 5, "500 to 600": 4, "600 to 700": 2, "700 to 800": 3, "over 800": 2}, "percent_of_heat_by_branch": {"1": 14, "2": 21, "3": 15, "4": 8, "5": 3, "6": 2, "7 to 45": 37}, "modes_that_carry_the_most_heat": [{"branch": 3, "at": "q = (0, 1/5, 0)", "equivalent_wavevectors": 2, "frequency_cm-1": 54, "speed_km_per_s": 7.6, "lifetime_ps": 7.6, "percent_of_heat": 4.1}, {"branch": 2, "at": "q = (0, 1/5, 1/7)", "equivalent_wavevectors": 4, "frequency_cm-1": 58, "speed_km_per_s": 5.2, "lifetime_ps": 6.0, "percent_of_heat": 3.0}, {"branch": 3, "at": "q = (1/7, 0, 0)", "equivalent_wavevectors": 2, "frequency_cm-1": 67, "speed_km_per_s": 7.9, "lifetime_ps": 3.5, "percent_of_heat": 2.6}, {"branch": 2, "at": "q = (0, 0, 1/7)", "equivalent_wavevectors": 2, "frequency_cm-1": 42, "speed_km_per_s": 5.2, "lifetime_ps": 7.9, "percent_of_heat": 2.5}, {"branch": 2, "at": "q = (0, 1/5, 0)", "equivalent_wavevectors": 2, "frequency_cm-1": 38, "speed_km_per_s": 5.3, "lifetime_ps": 8.0, "percent_of_heat": 2.1}, {"branch": 1, "at": "q = (0, 0, 1/7)", "equivalent_wavevectors": 2, "frequency_cm-1": 41, "speed_km_per_s": 5.0, "lifetime_ps": 7.0, "percent_of_heat": 2.0}, {"branch": 1, "at": "q = (1/7, 0, 0)", "equivalent_wavevectors": 2, "frequency_cm-1": 44, "speed_km_per_s": 4.9, "lifetime_ps": 6.8, "percent_of_heat": 2.0}, {"branch": 1, "at": "q = (0, 1/5, 0)", "equivalent_wavevectors": 2, "frequency_cm-1": 36, "speed_km_per_s": 5.1, "lifetime_ps": 7.2, "percent_of_heat": 1.8}], "heat_capacity_weighted_anharmonic_linewidth_percent_of_frequency": 5.1, "cubic_forces_at_classical_thermal_displacements_percent_of_harmonic": 22, "four_phonon_percent_of_heat_carrying_phonons_scattering": 16, "tunnelling_percent_of_conductivity": 31}, "structure": {"cell": {"a": 5.775, "b": 9.679, "c": 5.958, "beta": 90.55}, "sites": [["Li", "8j", 0.1394, 0.3244, 0.8744], ["Ca", "2a", 0, 0, 0], ["Ca", "4h", 0, 0.1855, 0.5], ["Si", "4i", 0.3818, 0, 0.6693], ["N", "4i", 0.3071, 0, 0.3676], ["N", "8j", 0.2146, 0.3506, 0.2093]], "relaxed_in": "r²SCAN", "starting_structure": "a calculated one from the Materials Project"}, "ground_state": {"method": "r²SCAN", "program": "dft", "energy_above_hull_meV_per_atom": 0, "magnetic_order": "none"}, "notes_on_the_results": {"notes": ["The direction of the lowest principal value lies 39° from the normal to a and b.", "The conductivity would be 20% higher without four-phonon scattering, and unchanged in the relaxation-time approximation.", "Our own correction for the longest sound waves, which phono3py's mesh samples poorly, gives 9% of the conductivity.", "The grains' walls are taken to scatter every phonon. The conductivity in grains includes 0.76 W/(m K) of tunnelling, which was calculated again with the walls' scattering added to the modes' widths. The values by axis within one grain include tunnelling.", "Tunnelling isn't calculated again for the mean values without four-phonon scattering and with one isotope of each element, but is held at 0.76 W/(m K).", "By the fitted force constants, the lowest optical mode at Γ is 80 cm⁻¹, with 78% of its kinetic energy on Ca (62% on Ca1 and 16% on Ca2); and the lowest mode of the waves that double the cell, at q = (1, 0, 1/2) ≡ (0, 1, 1/2), is 75 cm⁻¹, with 90% of its kinetic energy on Ca (79% on Ca1 and 11% on Ca2). A mode can be low because its atoms are heavy, so these shares needn't show which atom is held most loosely.", "At 600 K its phonons are strongly damped. Heat then also shifts their frequencies, which is left out, and can change the value by a third or more.", "A separate calculation of its harmonic spectrum, by frozen waves, found no imaginary mode at its own wavevectors."]}, "run_times": {"this_property": ["Drawing of randomly displaced supercells: 2 s on 4 vCPUs (Intel Xeon).", "r²SCAN single point, 58 runs: from 6 s (60 atoms, 2×2×2 k-mesh) to 13 s (45 atoms, 18 k-points) on 16 vCPUs (AMD EPYC), summing to 8.2 min.", "r²SCAN single point, 38 runs: from 10 s (45 atoms, 6 k-points) to 20 s (45 atoms, 12 k-points) on 4 vCPUs (AMD EPYC), summing to 9.6 min.", "r²SCAN DFPT permittivity and Born charges with their ground state (15 atoms, 96 k-points, further k-points of its own for the field's response): 17 s on 16 vCPUs (AMD EPYC).", "phono3py and FourPhonon, phonon Boltzmann transport with three-phonon scattering and randomly sampled four-phonon processes, after a fit of force constants to given forces (15 atoms, 490 three-phonon q-points): 5.8 min on 16 vCPUs (Intel Xeon).", "Together these used 4.4 vCPU-hours."]}}